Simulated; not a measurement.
{"formula": "La3FeSn", "space_group": "Pm-3m", "property": "Mössbauer parameters", "of": {"nucleus": "57Fe"}, "method": {"name": "r²SCAN", "program": "dft", "known_error": "In our tests its isomer shifts missed 37 measured ones by 0.07 mm/s on average, and its splittings were typically a quarter off, but far more in FeSi, FeP and FeSe and where d orbitals are nearly degenerate."}, "notes": ["The parameters are for atoms at rest. Velocities are for the γ ray of 14.41 keV.", "The isomer shift is against α-iron, at room temperature, from the density at the nucleus by a straight line that is fitted to the measured shifts of 37 sites.", "The values leave out spin–orbit coupling.", "The remaining notes are on the crystal's structure and ground state.", "r²SCAN puts the magnetic metals Cr, Fe and Co too low in energy beside many of their compounds, so one that has been made can seem unstable, most of all where that element is among its competing phases."], "caution": "The crystal's structure or ground state is in some doubt; see the notes after the results.", "structure": {"cell": {"a": 5.229}, "sites": [["La", "3c", 0, 0.5, 0.5], ["Fe", "1b", 0.5, 0.5, 0.5], ["Sn", "1a", 0, 0, 0]], "relaxed_in": "r²SCAN", "starting_structure": "a calculated one from the Alexandria database"}, "values": {"sites": {"Fe": {"isomer_shift_mm_per_s": -0.34, "quadrupole_splitting_mm_per_s": 0}}}, "ground_state": {"method": "r²SCAN", "program": "dft", "energy_above_hull_meV_per_atom": 102, "magnetic_order": "none"}, "notes_on_the_results": {"notes": ["By Löwdin's projections, Fe's d orbitals hold 7.12 electrons. These counts move charge from anions to cations, so they compare only between sites with like neighbours, and to about 0.03 electron.", "The remaining notes are on the crystal's structure and ground state.", "Another structure of this formula, one from OQMD in space group Pm, lies 7 meV per atom below the crystal."]}, "run_times": {"this_property": ["r²SCAN single point with electric field gradients, 2 runs (5 atoms): 12 s (1,372 k-points) and 17 s (2,916 k-points) on 4 vCPUs (AMD EPYC).", "r²SCAN single point (5 atoms, 686 k-points): 9 s on 4 vCPUs (AMD EPYC).", "Together these used 2.5 vCPU-minutes."]}}